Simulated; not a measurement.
{"material": "amorphous Mg₀.₇Si₀.₃O₀.₉₅N₀.₂₄ on InAlAs₂", "family": "amorphous insulators on silicon, germanium and other cubic channels", "design": {"channel": "InAlAs2", "host": "Mg", "guest": "Si", "share": 0.3, "nitrogen": 0.2}, "what": "one cell of amorphous Mg₀.₇Si₀.₃O₀.₉₅N₀.₂₄", "formula": "Mg42N14O57Si18", "method": "Quenched from the melt with the learned potential PET-MAD, which also gave the vibrations, and relaxed with its cell in r²SCAN (our DFT code). The gap with vibrations is from one snapshot, so its difference from the gap at rest is noisy. A gap is at Γ. It passes over one filled level for every 20 anions, and up to as many empty ones that are spread over fewer than ten atoms. The optical permittivity is from r²SCAN in VASP.", "check_against_measurements": {"summary": "This method failed its check, against internal photoemission from one group on 12 channels and photoemission from seven groups on silicon. Between channels, a change in the insulator's conduction edge over the channel's valence edge was 0.68 eV off (root mean square), where 0.5 was allowed and predicting no change gives 0.70. A change of insulator was 0.69 eV off for electrons, against 0.64, and 0.87 for holes, against 0.92. Without silica, both were about twice as far off as predicting no change. Against internal photoemission, the conduction edges of insulators other than silica lay 0.5 eV too low on silicon, on average, and 0.5 eV too high on germanium. Barriers for holes were 0.7 eV too high on average, and Al₂O₃'s and HfO₂'s on silicon 0.9 to 2.3 eV too high. Nine of the alloy channels weren't compared, SiGe among them. The channel's gap, which the barrier for electrons subtracts, is unchecked, as are the density, the permittivity and the bonds.", "properties": {}}, "caveats": ["By our own rule, a cell is partly crystallised if its cations' strongest Bragg peak is over half a perfect crystal's. Glassy ones have 0.15 to 0.4 of it, and some lie between.", "The hybrid's gaps of these glasses can miss those of real films by about 2 eV either way. Silica's is 9.9 eV against a measured 8.9 (Afanas'ev and Stesmans, 2000)."], "quench_ps": 14.7, "partly_crystallised": false, "density_g_cm3": 2.818, "optical_permittivity_zz": 2.922, "gap_ev": {"r2scan": 3.282, "hse06": 4.121, "dielectric_dependent_pbe0": 5.629, "dielectric_dependent_pbe0_with_vibrations": 5.437}, "cations": {"Mg": {"anions_around": 4.548, "median_bond_angstrom": 2.069}, "Si": {"anions_around": 4.0, "median_bond_angstrom": 1.655}}, "largest_force_left_ev_angstrom": 0.065, "structure_from_learned_potential": {"lattice_angstrom": [[11.598, 0.0, 0.0], [0.0, 11.598, 0.0], [0.0, 0.0, 11.598]], "sites_fractional": [["O", 0.4772, 0.904, 0.6536], ["O", 0.9851, 0.323, 0.5408], ["Mg", 0.6842, 0.9893, 0.2412], ["O", 0.9207, 0.1782, 0.2337], ["O", 0.4864, 0.2921, 0.8451], ["Mg", 0.8983, 0.0586, 0.1134], ["O", 0.9004, 0.7392, 0.3311], ["Si", 0.2521, 0.7988, 0.4196], ["O", 0.6989, 0.4045, 0.0319], ["Mg", 0.4921, 0.4013, 0.3018], ["O", 0.2801, 0.148, 0.2925], ["Mg", 0.2247, 0.0714, 0.4443], ["O", 0.2684, 0.3987, 0.5865], ["Mg", 0.7058, 0.498, 0.872], ["O", 0.553, 0.7717, 0.8266], ["Mg", 0.194, 0.0234, 0.9831], ["O", 0.8373, 0.1568, 0.6736], ["Mg", 0.4029, 0.1584, 0.8864], ["Mg", 0.8993, 0.5747, 0.282], ["O", 0.0527, 0.0785, 0.3769], ["Mg", 0.2171, 0.6154, 0.7372], ["Mg", 0.1086, 0.1643, 0.2264], ["Mg", 0.0585, 0.917, 0.2627], ["Mg", 0.3212, 0.2592, 0.1487], ["O", 0.7088, 0.8956, 0.9424], ["O", 0.4523, 0.9522, 0.1955], ["Mg", 0.9757, 0.1149, 0.5736], ["O", 0.9311, 0.3163, 0.0069], ["O", 0.3954, 0.7937, 0.4509], ["Mg", 0.625, 0.822, 0.6723], ["Mg", 0.033, 0.6798, 0.5575], ["O", 0.7583, 0.59, 0.177], ["O", 0.4056, 0.0695, 0.5001], ["N", 0.6832, 0.8169, 0.2844], ["O", 0.6497, 0.7157, 0.5431], ["N", 0.3648, 0.0751, 0.736], ["Si", 0.2521, 0.7773, 0.926], ["O", 0.1585, 0.1417, 0.6107], ["Mg", 0.919, 0.3384, 0.1915], ["Mg", 0.4176, 0.9173, 0.8241], ["Mg", 0.8599, 0.6379, 0.0401], ["Si", 0.4199, 0.411, 0.8819], ["O", 0.4987, 0.4028, 0.6381], ["Si", 0.5803, 0.3853, 0.5208], ["Si", 0.646, 0.7695, 0.9362], ["Mg", 0.5015, 0.6387, 0.4921], ["Mg", 0.9932, 0.8576, 0.9829], ["N", 0.3333, 0.4894, 0.7943], ["O", 0.6957, 0.3245, 0.5681], ["N", 0.9655, 0.5103, 0.1279], ["N", 0.4952, 0.2541, 0.1885], ["O", 0.9985, 0.9535, 0.6252], ["N", 0.3685, 0.606, 0.6023], ["Si", 0.734, 0.069, 0.7113], ["Mg", 0.1294, 0.3231, 0.6588], ["Si", 0.3306, 0.6137, 0.2694], ["O", 0.0856, 0.5318, 0.4908], ["O", 0.3411, 0.6788, 0.9804], ["O", 0.2324, 0.6719, 0.355], ["O", 0.1541, 0.2964, 0.1361], ["Si", 0.9156, 0.0845, 0.3415], ["N", 0.0692, 0.0016, 0.1023], ["Si", 0.4646, 0.0472, 0.6274], ["N", 0.8724, 0.9617, 0.2713], ["Mg", 0.2616, 0.5327, 0.0105], ["Mg", 0.2893, 0.998, 0.2132], ["Si", 0.3701, 0.4694, 0.6537], ["O", 0.57, 0.7544, 0.0505], ["Mg", 0.3503, 0.7836, 0.6223], ["Si", 0.9862, 0.4479, 0.9983], ["N", 0.7133, 0.0908, 0.0868], ["O", 0.7553, 0.3625, 0.243], ["Mg", 0.2527, 0.5332, 0.4769], ["O", 0.3171, 0.8945, 0.9791], ["O", 0.6264, 0.1059, 0.343], ["N", 0.761, 0.9287, 0.6837], ["O", 0.1198, 0.4571, 0.9583], ["O", 0.5683, 0.4973, 0.1866], ["O", 0.3846, 0.5192, 0.3582], ["O", 0.253, 0.5505, 0.1753], ["N", 0.6016, 0.1103, 0.6486], ["Si", 0.2224, 0.1162, 0.7367], ["O", 0.9152, 0.5317, 0.9022], ["Mg", 0.7532, 0.5704, 0.5502], ["Mg", 0.1918, 0.3054, 0.9632], ["Mg", 0.442, 0.6394, 0.8439], ["Mg", 0.6026, 0.2789, 0.7267], ["O", 0.1857, 0.7796, 0.5454], ["N", 0.3537, 0.3825, 0.0071], ["N", 0.274, 0.7804, 0.7816], ["O", 0.7341, 0.3456, 0.8052], ["O", 0.8766, 0.7956, 0.107], ["Mg", 0.4813, 0.0927, 0.1015], ["Mg", 0.5201, 0.3799, 0.0645], ["N", 0.2144, 0.9096, 0.3409], ["Mg", 0.4956, 0.8525, 0.3259], ["O", 0.8888, 0.763, 0.5867], ["O", 0.2117, 0.2385, 0.8078], ["Mg", 0.1206, 0.4504, 0.197], ["O", 0.7279, 0.1035, 0.8557], ["O", 0.1247, 0.7587, 0.9718], ["O", 0.9569, 0.8423, 0.8078], ["Mg", 0.4205, 0.8097, 0.089], ["Mg", 0.1154, 0.88, 0.7345], ["O", 0.8719, 0.5132, 0.4417], ["O", 0.0519, 0.6123, 0.7183], ["Mg", 0.7751, 0.795, 0.4581], ["O", 0.7339, 0.6636, 0.9241], ["O", 0.9997, 0.3896, 0.7511], ["Si", 0.8294, 0.8218, 0.2399], ["O", 0.0221, 0.3955, 0.3231], ["O", 0.5308, 0.5033, 0.8998], ["Si", 0.6676, 0.0295, 0.9615], ["Si", 0.8966, 0.8727, 0.6818], ["Si", 0.9895, 0.4334, 0.4546], ["Mg", 0.6891, 0.1621, 0.4923], ["Si", 0.7036, 0.4619, 0.1606], ["O", 0.514, 0.3019, 0.4337], ["Si", 0.9542, 0.5206, 0.7609], ["O", 0.846, 0.1185, 0.4533], ["Mg", 0.8461, 0.3314, 0.6722], ["O", 0.6076, 0.5077, 0.463], ["O", 0.43, 0.7067, 0.2308], ["Mg", 0.6649, 0.2173, 0.218], ["Mg", 0.6076, 0.6744, 0.1919], ["O", 0.5261, 0.0351, 0.9425], ["O", 0.8312, 0.5283, 0.6932], ["O", 0.3196, 0.1261, 0.0356], ["Mg", 0.4577, 0.1593, 0.3566], ["O", 0.1561, 0.0206, 0.8173], ["Mg", 0.7807, 0.2667, 0.9416]]}, "structure_after_r2scan": {"lattice_angstrom": [[11.243, -0.171, -0.024], [-0.171, 11.822, -0.223], [-0.024, -0.223, 11.684]], "sites_fractional": [["O", 0.4715, 0.9046, 0.6549], ["O", 0.9778, 0.3353, 0.5377], ["Mg", 0.6661, 0.9877, 0.2371], ["O", 0.9125, 0.1811, 0.2422], ["O", 0.4831, 0.2905, 0.833], ["Mg", 0.8906, 0.06, 0.1164], ["O", 0.9, 0.7521, 0.3341], ["Si", 0.2477, 0.7954, 0.4156], ["O", 0.7046, 0.4073, 0.0313], ["Mg", 0.4956, 0.4049, 0.3], ["O", 0.2832, 0.1413, 0.2891], ["Mg", 0.2256, 0.0644, 0.4395], ["O", 0.2719, 0.3958, 0.5814], ["Mg", 0.7139, 0.4975, 0.867], ["O", 0.5593, 0.7674, 0.8255], ["Mg", 0.1912, 0.0222, 0.9824], ["O", 0.8429, 0.1554, 0.6774], ["Mg", 0.4046, 0.1586, 0.8843], ["Mg", 0.9051, 0.5856, 0.2862], ["O", 0.0557, 0.0748, 0.3686], ["Mg", 0.2178, 0.6123, 0.7382], ["Mg", 0.1113, 0.1581, 0.2217], ["Mg", 0.0544, 0.918, 0.2586], ["Mg", 0.3236, 0.2565, 0.1412], ["O", 0.718, 0.8974, 0.9416], ["O", 0.4637, 0.9541, 0.1944], ["Mg", 0.9744, 0.0938, 0.5814], ["O", 0.9348, 0.3152, 0.0076], ["O", 0.3935, 0.7881, 0.4499], ["Mg", 0.6189, 0.8221, 0.6729], ["Mg", 0.0304, 0.6788, 0.5638], ["O", 0.7619, 0.5954, 0.1795], ["O", 0.405, 0.066, 0.4996], ["N", 0.6755, 0.8184, 0.2886], ["O", 0.6443, 0.7198, 0.5423], ["N", 0.3579, 0.0734, 0.7344], ["Si", 0.2453, 0.7752, 0.927], ["O", 0.1504, 0.1376, 0.61], ["Mg", 0.9237, 0.3391, 0.1976], ["Mg", 0.4093, 0.9194, 0.8239], ["Mg", 0.8668, 0.6385, 0.0446], ["Si", 0.421, 0.4075, 0.8768], ["O", 0.5056, 0.4089, 0.6393], ["Si", 0.5837, 0.3867, 0.5198], ["Si", 0.6552, 0.7698, 0.9348], ["Mg", 0.5022, 0.6332, 0.4876], ["Mg", 0.9823, 0.8596, 0.9846], ["N", 0.3347, 0.489, 0.7939], ["O", 0.6946, 0.3155, 0.5628], ["N", 0.9682, 0.5097, 0.1329], ["N", 0.4993, 0.258, 0.1862], ["O", 0.9996, 0.9386, 0.6248], ["N", 0.3696, 0.6046, 0.6055], ["Si", 0.7349, 0.0687, 0.7133], ["Mg", 0.1287, 0.3229, 0.6545], ["Si", 0.3339, 0.6164, 0.2695], ["O", 0.0932, 0.5357, 0.5055], ["O", 0.337, 0.6795, 0.9761], ["O", 0.2257, 0.668, 0.3487], ["O", 0.1522, 0.2933, 0.1387], ["Si", 0.9131, 0.0842, 0.342], ["N", 0.0658, 0.0049, 0.103], ["Si", 0.46, 0.0442, 0.6278], ["N", 0.8646, 0.9666, 0.2656], ["Mg", 0.2709, 0.5287, 0.0091], ["Mg", 0.2925, 0.9926, 0.2093], ["Si", 0.373, 0.4706, 0.6537], ["O", 0.5761, 0.755, 0.0479], ["Mg", 0.3458, 0.7784, 0.6208], ["Si", 0.9856, 0.4476, 0.0029], ["N", 0.7033, 0.0886, 0.0879], ["O", 0.757, 0.3717, 0.2432], ["Mg", 0.2583, 0.5303, 0.4765], ["O", 0.3124, 0.8923, 0.985], ["O", 0.6272, 0.1126, 0.3428], ["N", 0.7587, 0.9307, 0.681], ["O", 0.122, 0.4569, 0.9618], ["O", 0.5679, 0.4995, 0.1841], ["O", 0.3963, 0.534, 0.3603], ["O", 0.2672, 0.5404, 0.1733], ["N", 0.6014, 0.1079, 0.6505], ["Si", 0.2142, 0.1173, 0.7365], ["O", 0.9127, 0.5251, 0.9073], ["Mg", 0.761, 0.5895, 0.5605], ["Mg", 0.1826, 0.3052, 0.9606], ["Mg", 0.4501, 0.6344, 0.8484], ["Mg", 0.602, 0.2789, 0.718], ["O", 0.1814, 0.78, 0.5405], ["N", 0.3544, 0.3759, 0.0004], ["N", 0.2678, 0.7823, 0.7835], ["O", 0.7368, 0.3423, 0.8017], ["O", 0.8746, 0.7949, 0.113], ["Mg", 0.4898, 0.0948, 0.0977], ["Mg", 0.523, 0.3785, 0.0624], ["N", 0.2173, 0.9026, 0.3351], ["Mg", 0.4907, 0.8505, 0.3267], ["O", 0.8773, 0.7522, 0.594], ["O", 0.2031, 0.2401, 0.8041], ["Mg", 0.1269, 0.4492, 0.1975], ["O", 0.7345, 0.1016, 0.8584], ["O", 0.1139, 0.7592, 0.9743], ["O", 0.9505, 0.844, 0.8104], ["Mg", 0.4237, 0.8105, 0.0861], ["Mg", 0.1145, 0.8783, 0.7406], ["O", 0.879, 0.53, 0.4456], ["O", 0.0474, 0.6176, 0.7268], ["Mg", 0.7707, 0.7993, 0.4594], ["O", 0.7442, 0.6668, 0.9236], ["O", 0.0022, 0.3955, 0.7493], ["Si", 0.8232, 0.8266, 0.2434], ["O", 0.0297, 0.406, 0.3279], ["O", 0.536, 0.5006, 0.9001], ["Si", 0.6692, 0.0266, 0.9584], ["Si", 0.8911, 0.8667, 0.6849], ["Si", 0.9915, 0.4434, 0.4581], ["Mg", 0.6907, 0.1551, 0.4955], ["Si", 0.7083, 0.4664, 0.1601], ["O", 0.502, 0.3118, 0.4319], ["Si", 0.9523, 0.5211, 0.7661], ["O", 0.8498, 0.1074, 0.4606], ["Mg", 0.8487, 0.3287, 0.667], ["O", 0.6186, 0.5071, 0.4701], ["O", 0.4285, 0.7119, 0.2255], ["Mg", 0.6718, 0.2204, 0.2217], ["Mg", 0.6065, 0.6754, 0.1883], ["O", 0.5248, 0.0283, 0.9324], ["O", 0.8233, 0.5284, 0.7024], ["O", 0.3241, 0.1232, 0.0316], ["Mg", 0.4561, 0.1643, 0.3554], ["O", 0.1478, 0.0248, 0.8187], ["Mg", 0.7826, 0.2692, 0.9349]]}, "run_times": ["r²SCAN and HSE06 on the channel's crystal in our DFT code (8 atoms): 322 s on 16 vCPUs (Intel Xeon).", "melt, quench and vibrations of the glass with PET-MAD, 6 runs (131 atoms): 1,173 to 3,138 s each on 4 vCPUs (AMD EPYC, Intel Xeon).", "r²SCAN relaxation of the glass in our DFT code, 6 runs (131 atoms): 105 to 505 s each on 16 vCPUs (AMD EPYC, Intel Xeon).", "levels of the glass in our DFT code, once with HSE06 and twice with dielectric-dependent PBE0, 6 runs (131 atoms): 278 to 562 s each on 16 vCPUs (AMD EPYC, Intel Xeon).", "melt and quench of the insulator on the channel with PET-MAD, 10 runs (280 atoms): 535 to 1,618 s each on 16 vCPUs (AMD EPYC, Intel Xeon).", "r²SCAN relaxation of the stack in our DFT code, 10 runs (280 atoms): 223 to 1,150 s each on 16 vCPUs (AMD EPYC, Intel Xeon)."]}